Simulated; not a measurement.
{"formula": "Ti4AlC2", "space_group": "Cmcm", "property": "plasma frequency and Fermi velocity", "method": {"name": "r²SCAN", "program": "The DFT code and BoltzTraP2 26.3.1", "known_error": "In our tests on 28 metals, its plasma frequencies missed the measured ones by 13% in the median and were mostly too high, most of all in the magnets Fe and FeSn, at 1.7 and 2.6 times the measured."}, "notes": ["BoltzTraP2 interpolated the bands from 3312 irreducible k-points. The sums over the Fermi surface are at 300 K, without spin–orbit coupling. The plasma frequency is Drude's, unscreened. All electrons are taken to have one mean free path λ, which isn't calculated. Correlations that make electrons heavier are left out.", "These are the figures of the magnetic order that is given, and can change much with that order."], "caution": "The crystal's structure or ground state is in some doubt; see the notes after the results.", "values": {"plasma_frequency_eV": 2.48, "rms_fermi_velocity_1e5_m_per_s": 2.67, "resistivity_times_mean_free_path_1e-16_ohm_m2": 23.3, "lowest_plasma_frequency_eV": 2.03, "highest_plasma_frequency_eV": 2.86, "resistivity_times_mean_free_path_along_best_axis_1e-16_ohm_m2": 18.7, "resistivity_times_mean_free_path_along_worst_axis_1e-16_ohm_m2": 32.1}, "structure": {"cell": {"a": 3.155, "b": 10.538, "c": 11.121}, "sites": [["Ti", "4a", 0, 0, 0], ["Ti", "4c", 0, 0.4117, 0.25], ["Ti", "8f", 0, 0.2581, 0.6024], ["Al", "4c", 0, 0.1104, 0.25], ["C", "8f", 0, 0.3651, 0.0591]], "relaxed_in": "r²SCAN", "starting_structure": "a calculated one from the Alexandria database"}, "ground_state": {"method": "r²SCAN", "program": "dft", "energy_above_hull_meV_per_atom": 75, "magnetic_order": "antiferromagnetic"}, "notes_on_the_results": {"notes": ["The plasma frequency is 2.86 eV along a, 2.47 along c and 2.03 along b, with a root mean square of 2.48. On their own k-mesh, these sums have 0.43 states per eV and atom at the Fermi level.", "The resistivity times λ is 18.7 × 10⁻¹⁶ Ω m² along a, 22.8 along c and 32.1 along b, with a harmonic mean of 23.3.", "The remaining notes are on the crystal's structure and ground state.", "Only some starts reach its moments, and DFT often gives such a metal moments that the real one lacks, so this one's may not be real."]}, "run_times": {"this_property": ["r²SCAN single point with band energies, 19 runs (28 atoms, 288 k-points, spin-polarised): from 98 s (bands at 72 k-points) to 3.6 min (bands at 414 k-points) on 16 vCPUs (AMD EPYC), summing to 54 min.", "BoltzTraP2, band interpolation and Boltzmann transport, 4 runs (28 atoms): from 4 s (22 bands, 72 irreducible k-points) to 10 s (24 bands, 1,233 irreducible k-points) on 4 vCPUs (Intel Xeon), summing to 24 s.", "BoltzTraP2, band interpolation and Boltzmann transport (28 atoms, 24 bands, 3,312 irreducible k-points): 43 s on 32 vCPUs (Intel Xeon).", "Together these used 15 vCPU-hours."]}}